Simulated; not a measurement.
{"material": "Pm-3m Ti₃AlN(100) on Fd-3m NdMg₂(100)", "family": "joints between two conductors", "design": {"substrate": "NdMg2", "film": "Ti3AlN", "fit": 1}, "method": "One abrupt interface between two stoichiometric slabs in vacuum, at 0 K, with the film strained to the substrate. Indices are on the axes of each space group's standard setting. Each crystal was relaxed beforehand in r²SCAN+rVV10 in VASP. The learned potential PET-MAD ranked its faces and endings, and with D3 chose the arrangement, and but for magnetic metals and some other magnets set the film's thinning and inner displacements and each slab's far face, which DFT holds as they are. r²SCAN+rVV10 in our DFT code (PAW, 480 eV, dipole correction) relaxed up to 6 Å on each side of the interface, and the same atoms of each slab alone, for up to three pairs of endings. The values are those of the pair with the highest work of separation less the cost of its two cuts, which is the potential's less what the bare slabs gain in DFT.", "check_against_measurements": {"summary": "The works were compared with published values for 30 pairs. The 6 pairs of solid elements, whose values rest on estimated surface energies, were 0.27 J/m² off (root mean square), but the 24 of a metal on a carbide, nitride or boride, mostly measured as liquid drops and then raised by 28% (the median by which the solid metals' calculated surface energies exceed their liquids' measured surface tensions), were 1.3 J/m² too high on average, and their differences hardly beat predicting none (1.15 against 1.26 J/m²). The work functions of 41 faces, nearly all of elements, were 0.31 eV off, and 0.11 eV too low on average. Works between other compounds, and the distance, are unchecked. About a fifth of the library was added after this comparison: most of its magnets, ordered alloys and semimetals, every crystal of over 24 atoms, and those with Pr, Nd or a noble gas.", "properties": {"work of separation": {"bar": "missed, with an error in a change of 1.18 J/m², against a bar of 0.45 and 1.44 for predicting no change", "least_change_taken_as_resolved": "1.45 J/m²"}, "contact potential": {"bar": "missed, with an error in a change of 0.41 eV, against a bar of 0.30 and 0.82 for predicting no change", "least_change_taken_as_resolved": "0.45 eV"}}}, "warnings": ["The 4f electrons of Nd are held in the core, as for a trivalent atom, by pslibrary's PAW files with an added f projector that was set by agreement with VASP.", "Nothing tests how far the two crystals would react in time, or whether this interface could be grown. Other faces, endings or oxygen contents can give very different values."], "substrate": {"formula": "NdMg2", "space_group": "Fd-3m", "lattice_lengths_A": [8.653, 8.653, 8.653], "face": "(100)", "cells_in_the_ending": 1, "outer_planes_before_relaxing": "Nd, Mg₂ at 1.1 Å, Nd at 2.2 Å", "on_the_relaxed_bare_face": "each element's outermost atom lies at a depth of 0.0 Å for Nd and 0.7 Å for Mg", "bare_work_function_eV": 3.08}, "film": {"formula": "Ti3AlN", "space_group": "Pm-3m", "lattice_lengths_A": [4.11, 4.11, 4.11], "face": "(100)", "cells_in_the_ending": 1, "outer_planes_before_relaxing": "TiAl, Ti₂N at 2.1 Å", "on_the_relaxed_bare_face": "each element's outermost atom lies at a depth of 0.0 Å for Ti, 0.0 Å for Al and 2.0 Å for N", "note": "The lattice lengths are the unstrained crystal's, and the bare levels the strained film's.", "bare_work_function_eV": 4.18}, "fit": "9 cells of Ti₃AlN(100) on 4 of NdMg₂(100), with [001] along [011], in 149.7 Å² and 207 atoms; the film is strained by −0.8% and −0.8% in the plane and +1.0% along its normal", "values": {"work_of_separation_J_per_m2": 1.97, "shortest_distance_across_A": 2.77, "contact_potential_eV": 1.1}, "standard_errors": {}, "definitions": {"work_of_separation_J_per_m2": "The energy to part the interface into two relaxed slabs, with the film still strained.", "shortest_distance_across_A": "The shortest distance between an atom of the substrate and one of the film.", "contact_potential_eV": "The film's work function less the substrate's, on the bare faces that join."}, "search": ["the learned potential PET-MAD, with D3's dispersion, relaxed 48 placings of 6 pairs of endings, and has a work of separation of 2.05 J/m² for this one", "NdMg₂ ends, before relaxing and in one cell of its face, in Nd, Mg₂ at 1.1 Å, Nd at 2.2 Å", "Ti₃AlN ends, before relaxing and in one cell of its face, in TiAl, Ti₂N at 2.1 Å", "the potential has no spin, and was given La in place of Nd"], "other_endings": ["in the same DFT with NdMg₂ ending in Mg₂, Nd at 1.1 Å, Mg₂ at 2.2 Å, which ranks 0.23 J/m² behind: contact potential +0.62 eV and work of separation 1.82 J/m², with a bare work function of 3.56 eV for NdMg₂ and Al–Mg nearest across (its joined cell's furthest atom, of Mg, moved 2.80 Å; less sure, for a rearranged joined cell and a rearranged bare slab)", "in the same DFT with Ti₃AlN ending in Ti₂N, TiAl at 2.1 Å, which ranks 0.24 J/m² behind: contact potential +0.67 eV and work of separation 1.75 J/m², with a bare work function of 3.75 eV for Ti₃AlN and N–Mg nearest across (its joined cell's furthest atom, of Nd, moved 1.37 Å; less sure, for a rearranged joined cell)"], "bonding": "shortest distance across 2.77 Å (Ti–Nd, the film's atom first); contacts within 1.17 times their covalent radii and 0.7 Å of both atoms' shortest: Ti–Nd 4.0 per nm² at 2.77–3.57 Å, Al–Mg 2.7 per nm² at 2.78–3.03 Å, Al–Nd 4.0 per nm² at 2.86–3.38 Å, Ti–Mg 6.7 per nm² at 2.94–3.20 Å", "structure": {"cell_A": [[12.237, 0.0, 0.0], [0.0, 12.237, 0.0], [0.0, 0.0, 38.4]], "symbols": "Mg Mg Nd Mg Mg Nd Mg Mg Nd Mg Mg Nd Mg Mg Nd Mg Mg Nd Mg Mg Nd Mg Mg Nd Mg Mg Nd Mg Mg Nd Mg Mg Nd Mg Mg Nd Mg Mg Nd Mg Mg Nd Mg Mg Nd Mg Mg Nd Mg Mg Nd Mg Mg Nd Mg Mg Nd Mg Mg Nd Mg Mg Nd Mg Mg Nd Mg Mg Nd Mg Mg Nd Ti Ti N Ti Al Ti Ti N Ti Al Ti Ti N Ti Al Ti Ti N Ti Al Ti Ti N Ti Al Ti Ti N Ti Al Ti Ti N Ti Al Ti Ti N Ti Al Ti Ti N Ti Al Ti Ti N Ti Al Ti Ti N Ti Al Ti Ti N Ti Al Ti Ti N Ti Al Ti Ti N Ti Al Ti Ti N Ti Al Ti Ti N Ti Al Ti Ti N Ti Al Ti Ti N Ti Al Ti Ti N Ti Al Ti Ti N Ti Al Ti Ti N Ti Al Ti Ti N Ti Al Ti Ti N Ti Al Ti Ti N Ti Al Ti Ti N Ti Al Ti Ti N Ti Al Ti Ti N Ti Al", "substrate_atoms": 72, "positions_from_the_learned_potential_A": [[1.53, 3.06, 7.28], [4.58, 3.06, 7.28], [3.05, 12.23, 8.32], [12.23, 4.61, 9.36], [12.23, 1.51, 9.36], [3.05, 3.06, 10.33], [4.59, 12.23, 11.54], [1.53, 0.0, 11.53], [6.12, 3.06, 12.64], [3.06, 1.53, 13.72], [3.06, 4.59, 13.72], [0.0, 0.01, 14.87], [1.51, 3.08, 15.83], [4.59, 3.08, 15.82], [2.93, 0.0, 17.3], [0.04, 4.72, 18.02], [12.2, 1.52, 18.28], [3.04, 2.84, 18.74], [1.53, 9.18, 7.28], [4.58, 9.18, 7.28], [3.05, 6.11, 8.32], [12.23, 10.72, 9.36], [12.23, 7.63, 9.36], [3.05, 9.18, 10.33], [4.59, 6.12, 11.54], [1.53, 6.12, 11.53], [6.12, 9.18, 12.64], [3.06, 7.65, 13.72], [3.06, 10.71, 13.72], [0.01, 6.13, 14.81], [1.51, 9.17, 15.84], [4.59, 9.17, 15.82], [3.33, 6.13, 17.44], [12.21, 10.73, 18.28], [0.04, 7.54, 18.02], [3.04, 9.47, 18.76], [7.65, 3.06, 7.28], [10.7, 3.06, 7.28], [9.17, 12.23, 8.32], [6.12, 4.61, 9.36], [6.11, 1.51, 9.36], [9.17, 3.06, 10.33], [10.7, 12.23, 11.54], [7.65, 0.0, 11.53], [12.24, 3.06, 12.64], [9.18, 1.53, 13.72], [9.18, 4.59, 13.72], [6.11, 0.02, 14.69], [7.58, 3.07, 15.73], [10.81, 3.08, 15.73], [9.27, 12.22, 17.28], [6.14, 4.41, 18.29], [6.11, 1.42, 17.89], [9.23, 3.04, 18.44], [7.65, 9.18, 7.28], [10.7, 9.18, 7.28], [9.17, 6.11, 8.32], [6.12, 10.72, 9.36], [6.11, 7.63, 9.36], [9.17, 9.18, 10.33], [10.7, 6.12, 11.54], [7.65, 6.12, 11.53], [12.24, 9.18, 12.64], [9.18, 7.65, 13.72], [9.18, 10.71, 13.72], [6.11, 6.13, 14.9], [7.58, 9.18, 15.73], [10.81, 9.16, 15.73], [8.97, 6.13, 17.38], [6.1, 10.84, 17.87], [6.14, 7.86, 18.29], [9.22, 9.28, 18.43], [10.35, 4.11, 30.78], [8.31, 2.07, 30.79], [10.35, 2.07, 31.12], [10.35, 2.07, 28.9], [8.31, 4.11, 28.91], [10.35, 4.11, 26.84], [8.31, 2.07, 26.84], [10.35, 2.07, 26.83], [10.34, 2.08, 24.81], [8.32, 4.1, 24.82], [10.43, 4.11, 22.77], [8.25, 2.07, 22.76], [10.3, 2.08, 22.77], [10.26, 2.02, 20.73], [8.37, 4.23, 20.95], [2.19, 4.11, 30.78], [0.15, 2.07, 30.79], [2.19, 2.07, 31.12], [2.19, 2.07, 28.9], [0.15, 4.11, 28.91], [2.19, 4.11, 26.84], [0.15, 2.07, 26.84], [2.19, 2.07, 26.83], [2.25, 2.1, 24.76], [0.2, 4.1, 24.77], [2.2, 4.1, 22.55], [0.11, 2.02, 22.77], [2.18, 2.07, 22.66], [1.86, 1.61, 20.66], [0.13, 3.97, 20.67], [6.27, 4.11, 30.78], [4.23, 2.07, 30.79], [6.27, 2.07, 31.12], [6.27, 2.07, 28.9], [4.23, 4.11, 28.91], [6.27, 4.11, 26.84], [4.23, 2.07, 26.84], [6.27, 2.07, 26.83], [6.2, 2.03, 24.77], [4.21, 4.11, 24.77], [6.28, 4.12, 22.8], [4.21, 2.1, 22.49], [6.22, 2.07, 22.7], [6.4, 2.31, 20.66], [4.42, 4.43, 20.74], [10.35, 0.03, 30.78], [8.31, 10.23, 30.79], [10.35, 10.23, 31.12], [10.35, 10.23, 28.9], [8.31, 0.03, 28.91], [10.35, 0.03, 26.84], [8.31, 10.23, 26.84], [10.35, 10.23, 26.83], [10.34, 10.22, 24.8], [8.26, 0.03, 24.8], [10.21, 0.03, 22.79], [8.25, 10.23, 22.76], [10.3, 10.22, 22.77], [10.26, 10.28, 20.73], [8.24, 0.04, 20.52], [2.19, 0.03, 30.78], [0.15, 10.23, 30.79], [2.19, 10.23, 31.12], [2.19, 10.23, 28.9], [0.15, 0.03, 28.91], [2.19, 0.03, 26.84], [0.15, 10.23, 26.84], [2.19, 10.23, 26.83], [2.26, 10.19, 24.75], [0.15, 0.03, 24.8], [2.21, 0.03, 22.78], [0.11, 10.28, 22.77], [2.18, 10.23, 22.66], [1.86, 10.7, 20.66], [12.06, 0.03, 20.83], [6.27, 0.03, 30.78], [4.23, 10.23, 30.79], [6.27, 10.23, 31.12], [6.27, 10.23, 28.9], [4.23, 0.03, 28.91], [6.27, 0.03, 26.84], [4.23, 10.23, 26.84], [6.27, 10.23, 26.83], [6.19, 10.26, 24.76], [4.22, 0.03, 24.76], [6.21, 0.03, 22.57], [4.21, 10.19, 22.48], [6.22, 10.23, 22.69], [6.41, 9.99, 20.65], [4.3, 0.03, 20.41], [10.35, 8.19, 30.78], [8.31, 6.15, 30.79], [10.35, 6.15, 31.12], [10.35, 6.15, 28.9], [8.31, 8.19, 28.91], [10.35, 8.19, 26.84], [8.31, 6.15, 26.84], [10.35, 6.15, 26.83], [10.46, 6.15, 24.78], [8.32, 8.2, 24.82], [10.43, 8.19, 22.77], [8.39, 6.15, 22.88], [10.43, 6.15, 22.69], [10.39, 6.14, 20.59], [8.37, 8.06, 20.93], [2.19, 8.19, 30.78], [0.15, 6.15, 30.79], [2.19, 6.15, 31.12], [2.19, 6.15, 28.9], [0.15, 8.19, 28.91], [2.19, 8.19, 26.84], [0.15, 6.15, 26.84], [2.19, 6.15, 26.83], [2.17, 6.15, 24.75], [0.19, 8.2, 24.77], [2.2, 8.2, 22.53], [0.21, 6.15, 22.6], [2.22, 6.15, 22.65], [2.09, 6.15, 20.53], [0.12, 8.34, 20.67], [6.27, 8.19, 30.78], [4.23, 6.15, 30.79], [6.27, 6.15, 31.12], [6.27, 6.15, 28.9], [4.23, 8.19, 28.91], [6.27, 8.19, 26.84], [4.23, 6.15, 26.84], [6.27, 6.15, 26.83], [6.25, 6.15, 24.81], [4.22, 8.19, 24.77], [6.28, 8.17, 22.79], [4.25, 6.15, 22.78], [6.33, 6.15, 22.77], [6.54, 6.14, 20.72], [4.43, 7.86, 20.73]], "relaxed_positions_A": [[1.53, 3.06, 7.28], [4.58, 3.06, 7.28], [3.05, 12.23, 8.32], [12.23, 4.61, 9.36], [12.23, 1.51, 9.36], [3.05, 3.06, 10.33], [4.59, 12.23, 11.54], [1.53, 0.0, 11.53], [6.12, 3.06, 12.64], [3.06, 1.53, 13.72], [3.06, 4.59, 13.72], [0.01, -0.0, 14.83], [1.47, 3.06, 15.8], [4.62, 3.08, 15.8], [2.99, 0.0, 17.38], [-0.03, 4.69, 18.08], [12.25, 1.54, 18.32], [3.03, 3.11, 18.58], [1.53, 9.18, 7.28], [4.58, 9.18, 7.28], [3.05, 6.11, 8.32], [12.23, 10.72, 9.36], [12.23, 7.63, 9.36], [3.05, 9.18, 10.33], [4.59, 6.12, 11.54], [1.53, 6.12, 11.53], [6.12, 9.18, 12.64], [3.06, 7.65, 13.72], [3.06, 10.71, 13.72], [-0.01, 6.11, 14.86], [1.47, 9.17, 15.8], [4.62, 9.16, 15.8], [3.27, 6.13, 17.29], [12.25, 10.7, 18.32], [-0.02, 7.54, 18.08], [3.03, 9.14, 18.58], [7.65, 3.06, 7.28], [10.7, 3.06, 7.28], [9.17, 12.23, 8.32], [6.12, 4.61, 9.36], [6.11, 1.51, 9.36], [9.17, 3.06, 10.33], [10.7, 12.23, 11.54], [7.65, 0.0, 11.53], [12.24, 3.06, 12.64], [9.18, 1.53, 13.72], [9.18, 4.59, 13.72], [6.12, 0.0, 14.75], [7.62, 3.08, 15.8], [10.76, 3.05, 15.81], [9.27, 12.23, 17.36], [6.1, 4.38, 18.39], [6.12, 1.43, 17.91], [9.18, 3.06, 18.6], [7.65, 9.18, 7.28], [10.7, 9.18, 7.28], [9.17, 6.11, 8.32], [6.12, 10.72, 9.36], [6.11, 7.63, 9.36], [9.17, 9.18, 10.33], [10.7, 6.12, 11.54], [7.65, 6.12, 11.53], [12.24, 9.18, 12.64], [9.18, 7.65, 13.72], [9.18, 10.71, 13.72], [6.12, 6.12, 14.86], [7.62, 9.16, 15.8], [10.76, 9.18, 15.81], [8.92, 6.12, 17.35], [6.13, 10.81, 17.89], [6.1, 7.87, 18.39], [9.19, 9.18, 18.6], [10.22, 4.1, 30.93], [8.18, 2.06, 30.93], [10.22, 2.06, 31.27], [10.22, 2.06, 29.05], [8.18, 4.1, 29.06], [10.22, 4.1, 26.98], [8.18, 2.06, 26.98], [10.22, 2.06, 26.98], [10.17, 2.09, 24.89], [8.2, 4.09, 24.9], [10.25, 4.11, 22.79], [8.18, 2.07, 22.77], [10.21, 2.07, 22.81], [10.37, 1.85, 20.8], [8.08, 4.27, 20.95], [2.06, 4.1, 30.93], [0.02, 2.06, 30.93], [2.06, 2.06, 31.27], [2.06, 2.06, 29.05], [0.03, 4.1, 29.06], [2.06, 4.1, 26.98], [0.02, 2.06, 26.98], [2.06, 2.06, 26.98], [2.09, 2.08, 24.9], [0.02, 4.1, 24.88], [2.03, 4.11, 22.81], [0.03, 2.02, 22.91], [2.09, 2.07, 22.82], [1.96, 1.87, 20.81], [0.04, 3.99, 20.77], [6.14, 4.1, 30.93], [4.1, 2.06, 30.93], [6.14, 2.06, 31.27], [6.14, 2.06, 29.05], [4.1, 4.1, 29.06], [6.14, 4.1, 26.98], [4.1, 2.06, 26.98], [6.14, 2.06, 26.98], [6.16, 2.02, 24.89], [4.09, 4.09, 24.91], [6.14, 4.1, 22.94], [4.12, 2.05, 22.81], [6.15, 2.06, 22.79], [6.12, 2.23, 20.74], [4.18, 4.24, 20.97], [10.22, 0.02, 30.93], [8.18, 10.22, 30.93], [10.22, 10.22, 31.27], [10.22, 10.22, 29.05], [8.18, 0.02, 29.06], [10.22, 0.02, 26.98], [8.18, 10.22, 26.98], [10.22, 10.22, 26.98], [10.17, 10.19, 24.89], [8.17, 0.02, 24.88], [10.19, 0.02, 22.89], [8.18, 10.21, 22.77], [10.21, 10.2, 22.81], [10.36, 10.43, 20.8], [8.15, 0.02, 20.55], [2.06, 0.02, 30.93], [0.02, 10.22, 30.93], [2.06, 10.22, 31.27], [2.06, 10.22, 29.05], [0.03, 0.02, 29.06], [2.06, 0.02, 26.98], [0.02, 10.22, 26.98], [2.06, 10.22, 26.98], [2.09, 10.19, 24.9], [0.02, 0.02, 24.91], [2.1, 0.02, 22.9], [0.03, 10.26, 22.9], [2.09, 10.2, 22.82], [1.96, 10.4, 20.81], [12.28, 0.02, 20.91], [6.14, 0.02, 30.93], [4.1, 10.22, 30.93], [6.14, 10.22, 31.27], [6.14, 10.22, 29.05], [4.1, 0.02, 29.06], [6.14, 0.02, 26.98], [4.1, 10.22, 26.98], [6.14, 10.22, 26.98], [6.16, 10.26, 24.89], [4.12, 0.02, 24.88], [6.16, 0.02, 22.74], [4.12, 10.22, 22.81], [6.15, 10.22, 22.79], [6.12, 10.05, 20.73], [4.14, 0.02, 20.56], [10.22, 8.18, 30.93], [8.18, 6.14, 30.93], [10.22, 6.14, 31.27], [10.22, 6.14, 29.05], [8.18, 8.18, 29.06], [10.22, 8.18, 26.98], [8.18, 6.14, 26.98], [10.22, 6.14, 26.98], [10.28, 6.14, 24.88], [8.2, 8.18, 24.9], [10.25, 8.17, 22.78], [8.21, 6.14, 22.94], [10.23, 6.14, 22.75], [10.24, 6.13, 20.63], [8.08, 8.0, 20.95], [2.06, 8.18, 30.93], [0.02, 6.14, 30.93], [2.06, 6.14, 31.27], [2.06, 6.14, 29.05], [0.03, 8.18, 29.06], [2.06, 8.18, 26.98], [0.02, 6.14, 26.98], [2.06, 6.14, 26.98], [1.99, 6.14, 24.89], [0.02, 8.18, 24.88], [2.03, 8.17, 22.8], [0.02, 6.14, 22.76], [2.05, 6.14, 22.76], [2.05, 6.14, 20.64], [0.04, 8.29, 20.76], [6.14, 8.18, 30.93], [4.1, 6.14, 30.93], [6.14, 6.14, 31.27], [6.14, 6.14, 29.05], [4.1, 8.18, 29.06], [6.14, 8.18, 26.98], [4.1, 6.14, 26.98], [6.14, 6.14, 26.98], [6.15, 6.14, 24.94], [4.09, 8.19, 24.91], [6.14, 8.17, 22.94], [4.07, 6.14, 22.95], [6.14, 6.14, 22.88], [6.11, 6.13, 20.88], [4.18, 8.03, 20.96]], "largest_force_eV_per_A": 0.072}, "run_times": ["structure search with the learned potential PET-MAD and D3 (207 atoms): 541 s on 16 vCPUs (AMD EPYC).", "r²SCAN+rVV10 relaxation of a slab in our DFT code, 7 runs (72 to 207 atoms): 61 to 2,492 s each on 16 vCPUs (AMD EPYC, Intel Xeon).", "r²SCAN+rVV10 single point of a slab in our DFT code, 3 runs (207 atoms): 344 to 429 s each on 60 vCPUs (AMD EPYC, Intel Xeon).", "r²SCAN+rVV10 single point of a slab in our DFT code, 4 runs (72 to 135 atoms): 143 to 356 s each on 16 vCPUs (Intel Xeon)."]}